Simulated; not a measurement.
{"formula": "BiInO3", "space_group": "Pna2_1", "property": "vacancy", "of": {"defect": "O vacancy", "site": ["O", "4a", 0.0457, 0.611, 0.4619], "charge": 0}, "method": {"name": "r²SCAN supercell, relaxed in a fixed cell", "program": "dft", "known_error": "In 25 pure metals the vacancy's energy was 0.3 eV from the measured one on average and up to 1.1 eV off, and O's in twelve oxides 0.8 eV and up to 1.9; no alloy or metallic compound was checked, and of magnetic compounds only two oxides, whose O vacancies were 0.3 and 0.9 eV too high."}, "notes": ["It is in a supercell of 80 atoms that repeats every 11.2 Å.", "In the compound the chemical potential of O is at most its element's, and wherever it is lower, the vacancy costs less by as much.", "Only the neutral defect was calculated, though in a crystal with a gap a charged one may cost less.", "An element's sites are numbered in the order in which the structure lists them.", "The values leave out spin–orbit coupling.", "The remaining notes are on the crystal's structure and ground state.", "With spin–orbit coupling a gap in r²SCAN is usually too narrow, so it needn't be nearer the real one than the gap without."], "structure": {"cell": {"a": 5.965, "b": 5.624, "c": 8.436}, "sites": [["Bi", "4a", 0.062, 0.0049, 0], ["In", "4a", 0.0023, 0.5023, 0.2208], ["O", "4a", 0.0457, 0.611, 0.4619], ["O", "4a", 0.1671, 0.163, 0.2254], ["O", "4a", 0.2045, 0.197, 0.6427]], "relaxed_in": "r²SCAN", "starting_structure": "a calculated one from the Materials Project"}, "values": {"formation_energy_with_its_atom_put_in_its_element_eV": 3.97, "the_same_with_no_atom_moved_eV": 4.34, "element_as": "O₂ molecules", "change_of_net_moment_muB": 0.0}, "ground_state": {"method": "r²SCAN", "program": "dft", "energy_above_hull_meV_per_atom": 29, "magnetic_order": "none"}, "notes_on_the_results": {"notes": ["Of the sites that DFT relaxed, the cheapest is O1.", "Relaxing moves the nearest atoms: 2 In by between 0.46 Å inwards and 0.10 Å outwards; 2 Bi by 0.04 Å outwards on average.", "The crystal's gap in r²SCAN is 3.47 eV, and the vacancy leaves 2.0 electrons in it, about 1.1 eV above the valence band. Its empty levels lie down to about 0.2 eV under the conduction band.", "A learned potential (PET-OMat) gave DFT its first guesses, and found no other low minimum by pushing the atoms around this vacancy. From the undistorted crystal, DFT reached the same energy. Also relaxed: O2, 0.19 eV higher (its largest move is O's 0.22 Å and its highest filled level lies about 1.0 eV above the valence band); O3, 0.34 eV higher (its largest move is Bi's 0.24 Å, its shortest new contact is Bi–In at 3.38 Å and its highest filled level lies about 1.2 eV above the valence band).", "The remaining notes are on the crystal's structure and ground state.", "Without spin–orbit coupling, a wide gap in r²SCAN of an oxide of Bi is typically within about 10% of the measured edge of absorption."]}, "run_times": {"this_property": ["The learned potential PET-OMat, relaxations of a supercell with a vacancy (79 atoms, 3 defect positions): 82 s on 16 vCPUs (AMD EPYC).", "r²SCAN relaxation in a fixed cell, 5 runs (8 k-points): from 47 s (80 atoms, 5 steps) to 70 s (79 atoms, 10 steps) on 16 vCPUs (AMD EPYC), summing to 4.7 min.", "r²SCAN single point, 12 runs (79 atoms): from 25 s (8 k-points) to 57 s (8 k-points, spin-polarised) on 16 vCPUs (AMD EPYC), summing to 8.9 min.", "r²SCAN single point, 2 runs (20 atoms): 12 s (32 k-points) and 20 s (64 k-points) on 4 vCPUs (AMD EPYC).", "Together these used 4.0 vCPU-hours.", "Its runs, timed or not, include those on the perfect crystal, but not any shared ones behind its element's energy."]}}